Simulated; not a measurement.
{"formula": "SrHgCd2F8", "space_group": "Pmmm", "property": "orbital make-up of the electronic states", "method": {"name": "r²SCAN, with Löwdin's projections of the states", "program": "our DFT code", "known_error": "In our tests on 61 crystals, our DFT code and VASP agreed within 0.05 eV on a centre and 1 point on a share nine times in ten, but another choice of orbitals often changes a share by 10 to 60% of itself, and typically moves a centre by 0.1 eV, or by 0.3 for an early metal's d and 0.7 for a metal's p."}, "notes": ["Our DFT code projects the states on free atoms' orbitals, made orthogonal by Löwdin's method, and our own script averages over energy, so counts and shares are approximate.", "A shell's centre is the mean energy of the middle 80% of its filled states, over all its element's atoms, and its marks are the means around their 10% and 90% points. Its count includes its share of the bonds, so a formally empty shell has one too.", "What a shell has below the lowest energy that is counted, as in the 2s bands of N, O and F, is left out, so its count can be short.", "In our tests against measurement (in arXiv:1505.05245 and arXiv:2007.11150), r²SCAN put the d states of Zn and Cd 1.6 to 3.2 eV too high.", "Energies are from the valence-band top, and states are counted down to −12 eV, or −17 for Hg 5d and Cd 4d. A shell may have gaps between its marks, so its centre is a mean and needn't be a level. Weight in a distant band can pull a mark far out, and the centre too.", "The shares of the highest filled and the lowest empty state are means over any states that are degenerate with them. Those within 0.3 eV can differ, since a flatter band nearby can outweigh that state.", "The empty d shell of Sr is projected on for the shares, and not for the counts.", "The d shell of Sr is wide enough to take in part of the neighbours' states, so its weight in the filled states can be too high.", "These states are calculated without spin–orbit coupling, which would split Hg 5d.", "The remaining notes are on the crystal's structure and ground state.", "The gap of a halide in r²SCAN is typically 25 to 35% too narrow, by our tests.", "With spin–orbit coupling a gap in r²SCAN is usually too narrow, so it needn't be nearer the real one than the gap without."], "caution": "Some of these results are doubtful; see the notes after them.", "structure": {"cell": {"a": 3.913, "b": 5.558, "c": 7.771}, "sites": [["Sr", "1a", 0, 0, 0], ["Hg", "1c", 0, 0, 0.5], ["Cd", "2t", 0.5, 0.5, 0.2546], ["F", "2o", 0.5, 0.2656, 0], ["F", "2p", 0.5, 0.2563, 0.5], ["F", "4u", 0, 0.2617, 0.2563]], "relaxed_in": "r²SCAN", "starting_structure": "a calculated one from the Alexandria database"}, "values": {"filled_shells": {"Hg 5d": {"electrons_per_atom": 9.9, "centre_eV": -3.18, "lower_mark_eV": -4.2, "upper_mark_eV": -0.5}, "Cd 4d": {"electrons_per_atom": 10.0, "centre_eV": -5.0, "lower_mark_eV": -5.4, "upper_mark_eV": -2.9}, "F 2p": {"electrons_per_atom": 5.8, "centre_eV": -1.81, "lower_mark_eV": -4.0, "upper_mark_eV": -0.5}}, "shares_within_0.3_eV_of_the_valence_band_top_percent": {"F 2p": 73, "Hg 5d": 24, "Cd 4d": 2, "the rest": 1}, "shares_within_0.3_eV_of_the_conduction_band_bottom_percent": {"F 2p": 11, "Sr 4d": 1, "the rest": 88}, "shares_of_the_highest_filled_state_percent": {"F 2p": 75, "Hg 5d": 23, "Cd 4d": 1}, "shares_of_the_lowest_empty_state_percent": {"F 2p": 8, "Sr 4d": 1, "the rest": 91}}, "ground_state": {"method": "r²SCAN", "program": "our DFT code", "energy_above_hull_meV_per_atom": 15, "magnetic_order": "none"}, "notes_on_the_results": {"notes": ["The rest of the states lies in shells that aren't named, such as most elements' outer s, or in no orbital, as between the atoms. At the conduction-band bottom it is so large that the named shells are a poor description. Most metals' empty p shells aren't projected on, so their neighbours' counts and shares take in part of that weight."]}, "run_times": {"this_property": ["Our DFT code, r²SCAN single point with density of states, 2 runs (12 atoms, 140 k-points, 980-point k-mesh for the density of states): 22 to 29 s each on 16 vCPUs (Intel Xeon).", "Of these, the runs added for the analysis of the shells (methods run: r²SCAN) used 7.7 vCPU-minutes.", "Of these, the runs added for the analysis of the band edges (methods run: r²SCAN) used 5.9 vCPU-minutes.", "A calculation may also rest on runs that weren't added for it."]}}